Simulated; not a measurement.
{"formula": "Zr3Mo4", "space_group": "I4/mmm", "property": "electric field gradients and quadrupole couplings", "method": {"name": "r²SCAN", "program": "dft", "known_error": "In our tests on 74 crystals, 83 quadrupole couplings of various elements lay typically 10% from the measured ones, and within 25% four times in five, though small ones can be far off."}, "notes": ["The gradients are for atoms at rest. Vzz is the tensor's principal value of largest size. A coupling is the size of eQVzz/h, for the isotope's tabulated quadrupole moment Q (Stone, IAEA, INDC(NDS)-0833, 2021). A site's number counts its element's sites in the structure's order."], "caution": "Some of these results are doubtful; see the notes after them.", "values": {"sites": {"Zr1": {"Vzz_1e21_V_per_m2": -2.16, "asymmetry": 0.0, "isotope": "91Zr", "quadrupole_coupling_size_MHz": 9.18, "highest_NQR_line_MHz": 2.75}, "Zr2": {"Vzz_1e21_V_per_m2": -1.14, "asymmetry": 0.0, "isotope": "91Zr", "quadrupole_coupling_size_MHz": 4.86, "highest_NQR_line_MHz": 1.46}, "Mo1": {"Vzz_1e21_V_per_m2": 3.07, "asymmetry": 0.0, "Vzz_axis": "along c", "isotope": "95Mo", "quadrupole_coupling_size_MHz": 1.63, "highest_NQR_line_MHz": 0.49}, "Mo2": {"Vzz_1e21_V_per_m2": 2.97, "asymmetry": 0.0, "Vzz_axis": "along c", "isotope": "95Mo", "quadrupole_coupling_size_MHz": 1.58, "highest_NQR_line_MHz": 0.473}}}, "structure": {"cell": {"a": 3.222, "c": 24.826}, "sites": [["Zr", "2a", 0, 0, 0], ["Zr", "4e", 0, 0, 0.295], ["Mo", "4e", 0, 0, 0.131], ["Mo", "4e", 0, 0, 0.426]], "relaxed_in": "r²SCAN", "starting_structure": "a calculated one from the Alexandria database"}, "ground_state": {"method": "r²SCAN", "program": "dft", "energy_above_hull_meV_per_atom": 96, "magnetic_order": "none"}, "notes_on_the_results": {"notes": ["By Löwdin's projections, Mo1's d orbitals hold 5.33 electrons, and dxy + dx²−y² − (dxz + dyz)/2 − dz² is −0.07, with z along the axis of Vzz; Mo2's d orbitals hold 5.35 electrons, and dxy + dx²−y² − (dxz + dyz)/2 − dz² is −0.04, with z along the axis of Vzz. These counts move charge from anions to cations, so they compare only between sites with like neighbours, and to about 0.03 electron. A positive imbalance makes Vzz more positive, but uneven p orbitals, which aren't counted, often outweigh it.", "At Zr1 and Zr2, a coarser mesh of k-points may change the gradient by up to a quarter, or by 0.04 × 10²¹ V/m² where it is small."]}, "run_times": {"this_property": ["r²SCAN single point with electric field gradients (7 atoms, 3,125 k-points): 9 s on 16 vCPUs (AMD EPYC).", "r²SCAN single point with electric field gradients (7 atoms, 1,600 k-points): 27 s on 4 vCPUs (Intel Xeon).", "r²SCAN single point (7 atoms, 675 k-points): 13 s on 4 vCPUs (AMD EPYC).", "Together these used 5.1 vCPU-minutes."]}}